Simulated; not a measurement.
{"formula": "TaGa2", "space_group": "Cmcm", "property": "optical response and colour of a metal", "method": {"name": "r²SCAN", "program": "dft", "known_error": "In our tests on 21 metals, its reflectance near 633 nm missed the measured one by 4 percentage points in the median, but by 19 to 28 in copper, TiN and AuAl₂, and in an earlier test by 38 in VN."}, "notes": ["The spectrum is that of independent particles, without local fields or spin–orbit coupling. The free electrons' damping isn't calculated, but taken as 0.1 eV. The transitions between bands are smeared by 0.1 eV, and their lifetimes, which would smooth peaks and dips, are left out.", "A reflectance is a flat surface's at normal incidence, and the colour is that of its mirror reflection in daylight. They and ε are means over polarisations. The film is free-standing and has that mean ε, and the sunlight is AM1.5G. The sphere is far smaller than the wavelength, and a value for a range is a mean over photon energy.", "The lowest plasmon is taken as the first energy at which ε₁ rises through zero with an ε₂ under 2, or under 5 if that zero is sharp. The strongest peak of energy loss can lie far higher. Over 8 eV ε₁ often grazes zero, so the plasmon can be many eV wide, and another zero could have counted. Its energy hasn't been tested against measurement."], "values": {"unscreened_plasma_energy_of_free_electrons_eV": 4.68, "least_unscreened_plasma_energy_over_polarisations_eV": 3.72, "polarisation_of_plasmon_and_onset": "along c", "lowest_plasmon_eV": 17.08, "interband_onset_eV": null, "reflectance_percent": {"450 nm": 49, "550 nm": 46, "633 nm": 47, "650 nm": 47}, "permittivity_at_633_nm": {"ε1": 9.0, "ε2": 20}, "interband_ε2": {"0.5 eV": 26, "0.75 eV": 24, "1 eV": 20, "1.25 eV": 21, "1.5 eV": 18, "2 eV": 20, "3 eV": 17, "5 eV": 18}, "colour_CIELAB": {"L*": 74, "a*": 1, "b*": -2, "C*": 2}, "sunlight_absorbed_by_an_opaque_piece_percent": 47, "daylight_through_a_10_nm_film_percent": 23, "width_of_hyperbolic_range_eV": 0.0, "absorption_of_a_small_sphere_in_water_um2_per_um3": {"400 to 700 nm": 11, "700 to 1350 nm": 5.8}, "mean_interband_ε2_from_800_to_2500_nm": 22}, "structure": {"cell": {"a": 3.802, "b": 13.592, "c": 3.718}, "sites": [["Ta", "4c", 0, 0.0908, 0.25], ["Ga", "4c", 0, 0.4315, 0.25], ["Ga", "4c", 0, 0.7522, 0.25]], "relaxed_in": "r²SCAN", "starting_structure": "a calculated one from the Alexandria database"}, "ground_state": {"method": "r²SCAN", "program": "dft", "energy_above_hull_meV_per_atom": 23, "magnetic_order": "none"}, "notes_on_the_results": {"notes": ["The free electrons' plasma energy is 4.68 eV (4.6 along a, 3.7 along b and 5.6 along c). The plasmon is given for light polarised along c, where the crystal conducts best. That polarisation's ε₁ first rises through zero at 1.76 eV, but with an ε₂ of 12 that is too damped to count as a plasmon. The lowest zero that is sharp, or has little loss, is the plasmon at 17.08 eV.", "Up to 8 eV, the mean ε₂ of the transitions between bands has a local peak of 20 at 2.0 eV. For light polarised along c, the ε₂ of the transitions between bands is already over 1 at 0.3 eV, the lowest energy that is looked at, so no onset is given. A clear window, in which it stays under 1 just above the plasmon, is looked for only where the plasmon lies under 5 eV.", "At 633 nm, by axis, ε is 11 + 13i along a, 13 + 34i along b and 2.4 + 13i along c. Depending on the polarisation, it reflects 41% along a, 58% along b and 43% along c, a contrast of 16 points by the unrounded values.", "The absorption of a small sphere of it in water has no strong, clear peak between 0.5 and 5 eV, but rises to 28 μm² per μm³ by 5 eV. The sphere's plasmon needs ε₁ near −3.5 and a small ε₂.", "From 4.39 eV to 5.72 eV, ε₁ is negative for one polarisation and positive for another, and that is the widest of several such stretches. But to count as hyperbolic it has to be larger in size than ε₂ in both, and no such range is 0.05 eV wide. Within that stretch it comes nearest at 4.96 eV, where ε is −4.8 + 17i along a, 3.8 + 14i along b and 2.0 + 22i along c."]}, "run_times": {"this_property": ["r²SCAN single point with independent-particle optics (6 atoms, 672 k-points, 40 empty bands): 15 min on 4 vCPUs (AMD EPYC)."]}}